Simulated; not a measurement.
{"formula": "PtAg14Au", "space_group": "Amm2", "property": "orbital make-up of the electronic states", "method": {"name": "r²SCAN, with Löwdin's projections of the states", "program": "our DFT code", "known_error": "In our tests on 61 crystals, our DFT code and VASP agreed within 0.05 eV on a centre and 1 point on a share nine times in ten, but another choice of orbitals often changes a share by 10 to 60% of itself, and typically moves a centre by 0.1 eV, or by 0.3 for an early metal's d and 0.7 for a metal's p."}, "notes": ["Our DFT code projects the states on free atoms' orbitals, made orthogonal by Löwdin's method, and our own script averages over energy, so counts and shares are approximate.", "A shell's centre is the mean energy of the middle 80% of its filled states, over all its element's atoms, and its marks are the means around their 10% and 90% points. Its count includes its share of the bonds, so a formally empty shell has one too.", "Energies are from the Fermi level, and states are counted down to −12 eV. A shell may have gaps between its marks, so its centre is a mean and needn't be a level. Weight in a distant band can pull a mark far out, and the centre too.", "Densities of states are of both spins, and are converged to about 5%, except beside narrow peaks and in dips. Those at the Fermi level are averaged over about 0.1 eV, so beside a steep edge they take in its tail.", "These states are calculated without spin–orbit coupling, which would split Au 5d and Pt 5d."], "caution": "Some of these results are doubtful; see the notes after them.", "structure": {"cell": {"a": 9.476, "b": 5.769, "c": 10.021}, "sites": [["Pt", "2a", 0, 0, 0], ["Ag", "2b", 0.5, 0, 0.1675], ["Ag", "2b", 0.5, 0, 0.6674], ["Ag", "4c", 0.2491, 0, 0.8347], ["Ag", "4c", 0.2516, 0, 0.3339], ["Ag", "4d", 0, 0.2496, 0.2505], ["Ag", "4e", 0.5, 0.2501, 0.4177], ["Ag", "8f", 0.2483, 0.2486, 0.0838], ["Au", "2a", 0, 0, 0.4996]], "relaxed_in": "r²SCAN", "starting_structure": "a calculated one from the Alexandria database"}, "values": {"filled_shells": {"Pt 5d": {"electrons_per_atom": 9.3, "centre_eV": -2.34, "lower_mark_eV": -5.1, "upper_mark_eV": -1.2}, "Ag 4d": {"electrons_per_atom": 9.9, "centre_eV": -4.69, "lower_mark_eV": -6.1, "upper_mark_eV": -3.2}, "Au 5d": {"electrons_per_atom": 9.8, "centre_eV": -4.29, "lower_mark_eV": -6.1, "upper_mark_eV": -2.5}}, "states_at_the_fermi_level_per_eV_per_atom": 0.3, "mean_states_per_eV_per_atom_in_ranges_from_the_fermi_level": {"−1.5 to 0 eV": 0.29, "−0.3 to 0 eV": 0.28, "0 to 0.3 eV": 0.25, "0 to 1.5 eV": 0.25}, "shares_at_the_fermi_level_percent": {"Ag 4d": 13, "Pt 5d": 7, "Au 5d": 2, "the rest": 78}, "states_at_the_fermi_level_per_eV_per_atom_of_its_element": {"Pt 5d": 0.34, "Ag 4d": 0.044, "Au 5d": 0.086}}, "ground_state": {"method": "r²SCAN", "program": "our DFT code", "energy_above_hull_meV_per_atom": 10, "magnetic_order": "none"}, "notes_on_the_results": {"notes": ["Within 1.5 eV of the Fermi level the density of states, per eV and atom and averaged over about 0.1 eV, is highest (0.48) at the lower end of that range. Within 1.5 eV of the Fermi level it is lowest (0.17) at +0.35 eV.", "The rest of the states lies in shells that aren't named, such as most elements' outer s, or in no orbital, as between the atoms. At the Fermi level it is so large that the named shells are a poor description. Most metals' empty p shells aren't projected on, so their neighbours' counts and shares take in part of that weight."]}, "run_times": {"this_property": ["Our DFT code, r²SCAN single point with density of states (16 atoms, 196 k-points, 1,183-point k-mesh for the density of states): 2.5 min on 16 vCPUs (Intel Xeon)."]}}